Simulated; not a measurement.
{"formula": "Ti2VC3", "space_group": "Immm", "property": "relaxed structure and formation energy", "method": {"name": "r²SCAN", "program": "dft", "known_error": "On alloys and other crystals with few anions or none in our tests, it missed measured formation enthalpies by 0.05 eV per atom and volumes by 1.5% on average. Its competing phases and elements may have used one too. Put on one zero, their energies agreed within 0.13 meV per atom in nine of ten, but about one magnetic run in fifty ended in another state."}, "notes": ["A learned potential took the relaxation's first steps, and DFT finished it. No distortion of lower symmetry was looked for, except any that an order of spins or orbitals brings, so the crystal may be unstable against one.", "The hull is built from a list of measured and predicted phases of these elements, in the same method. Most of those were relaxed by a learned potential and then loosely by DFT, which in a few left the potential's cell as it was.", "In our tests the cohesive energies of 22 transition metals missed by 0.4 eV per atom on average, and a compound carries its elements' errors in proportion.", "The states at the Fermi level are averaged over about 0.1 eV.", "A label such as C1 counts that element's sites, in the structure's order.", "The formation energy is relative to ω-Ti (lower in r²SCAN than its usual form), bcc V and graphite.", "Our list of phases has no other structure of this formula, so none was compared."], "values": {"formation_energy_eV_per_atom": -0.834, "energy_above_hull_meV_per_atom": 22, "cohesive_energy_eV_per_atom": 6.98, "band_gap_eV": 0.0, "states_at_fermi_level_per_eV_per_atom": 0.34, "unenhanced_sommerfeld_coefficient_mJ_per_K2_per_mol_of_atoms": 0.79, "density_g_per_cm3": 5.22, "volume_Å3_per_atom": 9.68, "magnetic_order": "none", "dimensions_of_bonding": 3, "is_polar": false, "nearest_neighbours_Å": {"V–C": 2.11, "Ti–C": 2.13}, "neighbours": {"Ti": "6 C (2 at 2.13, 2 at 2.14 and 2 at 2.15 Å), 7 Ti (6 at 3.01 and 1 at 3.03 Å) and 5 V (1 at 3.01 and 4 at 3.02 Å) [TiC₆ octahedron]", "V": "6 C (4 at 2.11 and 2 at 2.13 Å), 10 Ti (2 at 3.01 and 8 at 3.02 Å) and 2 V at 3.01 Å [VC₆ octahedron]", "C1": "2 V at 2.13 Å and 4 Ti at 2.14 Å", "C2": "2 V at 2.11 Å and 4 Ti (2 at 2.13 and 2 at 2.15 Å)"}, "lowest_mixture_of_other_formulas": [{"formula": "TiC", "space_group": "Fm-3m", "share_of_atoms": 0.667, "formation_energy_eV_per_atom": -0.98, "structure_is_from": "the Materials Project"}, {"formula": "V6C5", "space_group": "P3_112", "share_of_atoms": 0.306, "formation_energy_eV_per_atom": -0.662, "structure_is_from": "the Materials Project"}, {"formula": "C", "share_of_atoms": 0.028}], "energy_above_that_mixture_meV_per_atom": 22}, "structure": {"cell": {"a": 3.013, "b": 4.258, "c": 9.053}, "sites": [["Ti", "4i", 0, 0, 0.3328], ["V", "2a", 0, 0, 0], ["C", "2d", 0.5, 0, 0.5], ["C", "4j", 0.5, 0, 0.1627]], "relaxed_in": "r²SCAN", "before_relaxation": {"source": "a calculated one from the Alexandria database", "space_group": "Immm", "cell": {"a": 3.024, "b": 4.266, "c": 9.086}, "sites": [["Ti", "4i", 0, 0, 0.3327], ["V", "2a", 0, 0, 0], ["C", "2d", 0.5, 0, 0.5], ["C", "4j", 0.5, 0, 0.163]]}}, "notes_on_the_results": {"notes": ["The relaxed crystal is itself among the listed phases, one from Alexandria.", "No lower state came from starting with parallel or opposed spins."]}, "run_times": {"relaxation_and_ground_state": ["The learned potential PET-OMat, first guess at the structure, which DFT may not use (6 atoms): 9 s on 4 vCPUs (AMD EPYC).", "r²SCAN single point, 11 runs: from 4 s (6 atoms, 144 k-points, spin-polarised) to 25 s (6 atoms, 1,536 k-points) on 4 vCPUs, summing to 2.1 min.", "r²SCAN relaxation, 2 runs (6 atoms): 7 s (576 k-points, 6 steps) and 15 s (1,536 k-points, 4 steps) on 4 vCPUs.", "r²SCAN single point with band energies (6 atoms, 960 k-points, bands at 596 k-points): 14 s on 4 vCPUs (Intel Xeon 6975P-C).", "Together these used 11 vCPU-minutes."]}}